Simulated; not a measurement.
{"formula": "Cu2MgO4", "space_group": "I4_1/a", "property": "point defect", "of": {"defect": "O vacancy"}, "method": {"name": "DD-RSH-CAM supercell at one k-point, with the atoms held where r²SCAN left them after a search in PBEsol, and corrected for its size", "program": "VASP 6.6.1, with our DFT code for the band gap and the permittivities, and pydefect 0.10.1 for the correction", "known_error": "Seven anion vacancies' levels were 0.2 eV from measured ones on average."}, "notes": ["Charges from +2 to 0 were calculated, in a supercell of 84 atoms whose images lie 9.7 Å apart. There, at one mean-value k-point, away from Γ, VASP relaxed six defect structures with PBEsol, and then, with r²SCAN, the best at each charge that the defect held. A relaxation stops, often at its first step in the second functional, once it is predicted to gain under 4 meV more in the first or 8 meV in the second, and that gain is counted. One that runs out of steps may have up to 50 meV left. The size correction (after Kumagai and Oba) uses a static permittivity of 11 to 24 by axis.", "The remaining notes are on the crystal's structure and ground state.", "In our tests on oxides and fluorides of Cu or Ag that is beyond divalent, the gap in r²SCAN was typically 45 to 65% narrower than HSE06's, which may itself be too wide."], "caution": "Some of these results are doubtful; see the notes after them.", "structure": {"origin_choice": 2, "cell": {"a": 5.368, "c": 9.313}, "sites": [["Cu", "8c", 0, 0, 0], ["Mg", "4b", 0, 0.25, 0.625], ["O", "16f", 0.1569, 0.0468, 0.8272]], "relaxed_in": "r²SCAN", "starting_structure": "a calculated one from the Alexandria database"}, "values": {"host_band_gap_eV": 2.7, "stable_charges": null, "transition_levels": [{"charges": "+1/0", "above_valence_band_eV": null, "below_conduction_band_eV": null}]}, "ground_state": {"method": "r²SCAN", "program": "our DFT code", "energy_above_hull_meV_per_atom": 12, "magnetic_order": "none"}, "notes_on_the_results": {"notes": ["VASP then ran DD-RSH-CAM on three of the defect's structures and on the perfect cell, with the atoms held. Those are the states that were stable in r²SCAN or might become so, and the hybrid hasn't tested any other charge. The valence-band top is the perfect cell's highest level, moved by r²SCAN's step from its k-point to the true top, and the gap of 2.7 eV is DD-RSH-CAM's by our DFT code. DD-RSH-CAM's share of exact exchange falls from 100% at short range to 11% at long range, which is the inverse of the crystal's electronic permittivity, and is half way between at 0.3 Å. In our tests DD-RSH-CAM gives Cu₂O its measured gap, but makes those of CuCl, CuBr and CuI 0.5 to 0.8 eV too wide.", "As the Fermi level rises through the gap, the defect's charge seems to go from +1 to 0. (+1/0) isn't settled: at a charge of 0, a further electron may well be held like the one before it, but this method can't show by how much. It isn't known whether the defect can turn negative.", "Counting from the valence-band top, the study from r²SCAN's energies, in HSE06's gap of 2.1 eV, has (+2/+1) at 0.81 eV; (+1/0) at 1.35 eV. That puts (+2/+1) 1.31 eV and (+1/0) 0.77 eV below HSE06's conduction-band bottom.", "At a charge of +1, with one unpaired electron, its 2 nearest Cu (at first 1.83 Å away) move by under 0.05 Å on average, and its nearest Mg (at first 2.19 Å away) moves about 0.2 Å outwards.", "At a charge of +1, DD-RSH-CAM leaves a force of 1.4 eV/Å, net of any in the perfect cell, on an atom, so that state might gain up to some tenths of an eV by relaxing.", "At a charge of +1 the host's own atoms have taken moments in the hybrid, which the runs without spin lack. That can make it far too stable, so these levels and energies can't be trusted.", "These further numbers aren't settled. By DD-RSH-CAM's own states, at +2, +1 and 0, (+1/0) lies 2.33 eV inside the conduction band. A level so far inside a band says little of the defect, since one of its two states is then far from the lowest at its charge."]}, "run_times": {"this_property": ["Our DFT code, r²SCAN DFPT permittivity and Born charges with their ground state (14 atoms, 6×6×6 k-mesh, further k-points of its own for the field's response): 14 s on 16 vCPUs (AMD EPYC).", "Our DFT code, RPA@r²SCAN dielectric matrix at one q-point with its ground state (14 atoms, 4 k-points, 1,204 empty bands, 150 eV screening cutoff): 33 s on 16 vCPUs (Intel Xeon).", "Our DFT code, DD-RSH-CAM single point (14 atoms, 5×5×5 k-mesh): 68 s on 16 vCPUs (Intel Xeon).", "Our DFT code, DD-RSH-CAM's screened stand-in single point with band energies (14 atoms, 5×5×5 k-mesh, bands at 1 k-point): 1.7 min on 16 vCPUs (Intel Xeon).", "Our DFT code, r²SCAN single point (14 atoms, 75 k-points): 3 s on 4 vCPUs (AMD EPYC).", "Our DFT code, HSE06 single point with band energies (14 atoms, 5×5×5 k-mesh, bands at 1 k-point): 47 s on 16 vCPUs (Intel Xeon).", "Our DFT code, r²SCAN single point with band energies (14 atoms, 128 k-points, bands at 4 k-points): 4 s on 4 vCPUs (AMD EPYC).", "Our DFT code, r²SCAN DFPT Γ-point phonons, permittivity and Born charges with their ground state (14 atoms, 6×6×6 k-mesh, further k-points of its own for the field's response): 47 s on 16 vCPUs (AMD EPYC).", "pydefect, finite-size charge corrections, 8 runs: 2 to 3 s each on 4 vCPUs, summing to 18 s.", "Its runs, timed or not, include those on the perfect crystal, and the semilocal search for the defect's structures."]}}